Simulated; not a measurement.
{"material": "WSi₂N₄ on Mo₀.₂₅W₀.₇₅Se₂", "family": "stacked monolayers of unlike semiconductors", "design": {"first": "Mo0.25W0.75Se2", "second": "WSi2N4"}, "what": "The band offsets of one monolayer on another. The barrier for an electron is the second sheet's conduction edge less the first's, and for a hole the first's valence edge less the second's. Where a sheet's two faces are of different elements, the one named last faces the other sheet. A polar sheet's free structure may be given either way up. No sheet's stability was tested. Structures are Cartesian, in Å.", "method": "Each free sheet is relaxed in r²SCAN+rVV10 within its structure type, after a rough relaxation in PBEsol. Its band edges against the vacuum are HSE06's, with r²SCAN's shift by spin–orbit coupling. A slightly strained common cell, relaxed in r²SCAN+rVV10, adds the dipole that joining makes. It stands for a twisted or incommensurate stack, on which the spacing and binding depend. The sheets' mixing of states and screening of each other are left out, as are excitons, and an alloy is one ordered cell. All is in VASP, without spin polarisation.", "check_against_measurements": {"summary": "No barrier for electrons was scored against a measurement in this family. Five between dichalcogenides of Mo, W or Pt were missed by 0.07 eV on average (Baranowski 2017, Li 2021, Catanzaro 2023, Zhao 2024, Zhang 2025). The one that was found for another sheet, from MoS₂ into BN, is converted from two measurements for holes that disagree (Xing 2020, Huberich 2026), and the calculation is 1.3 eV under their mean. The barrier for holes failed its check, mostly through doubtful measurements that it missed by up to 2.8 eV, as from WSe₂ into SnS₂ (Zribi 2019). It was 0.4 to 0.5 eV too small into BN from three dichalcogenides (Ulstrup 2019, Sushko 2020, Magorrian 2022), and 0.4 too large from MoSe₂ into PbI₂ (Xiao 2020). From WS₂ into GaS it is 0.97 eV, against 0.58 for stoichiometric GaS and 0.92 for a sulphur-poor film (Lu 2021). The least change below is a guess from those misses. No binding energy was checked.", "properties": {"barrier for electrons": {"bar": "unchecked", "least_change_taken_as_resolved": "0.6 eV"}}, "failed": {"barrier for holes": "an error in a change of 1.12 eV, against a bar of 0.35 and 1.07 for predicting no change, mostly through three doubtful measurements among nine"}}, "caution": "Some of these results are doubtful; see the notes after them.", "first": {"name": "Mo0.25W0.75Se2", "formula": "MoW3Se8", "structure_type": "trigonal prisms, with the metals ordered in a 2×2 cell", "edges_against_the_facing_vacuum_eV": {"r2SCAN": {"valence": -5.37, "conduction": -3.743}, "HSE06": {"valence": -5.562, "conduction": -3.591}, "HSE06_with_spin_orbit_shift": {"valence": -5.36, "conduction": -3.618}}, "edges_in_this_cell's_zone": ["K", "K"], "gap_eV": 1.741, "least_direct_gap_eV": 1.741, "vacuum_rise_from_far_to_facing_side_eV": -0.0, "before_relaxing": {"symbols": ["Se", "Mo", "Se", "Se", "W", "Se", "Se", "W", "Se", "Se", "W", "Se"], "cell": [[6.7072, 0.0, 0.0], [-3.3536, 5.808606, 0.0], [0.0, 0.0, 17.349461]], "positions": [[-0.0, 1.936202, 7.0], [0.0, 0.0, 8.674731], [-0.0, 1.936202, 10.349461], [-1.6768, 4.840505, 7.0], [-1.6768, 2.904303, 8.674731], [-1.6768, 4.840505, 10.349461], [3.3536, 1.936202, 7.0], [3.3536, 0.0, 8.674731], [3.3536, 1.936202, 10.349461], [1.6768, 4.840505, 7.0], [1.6768, 2.904303, 8.674731], [1.6768, 4.840505, 10.349461]]}, "relaxed": {"symbols": ["Se", "Mo", "Se", "Se", "W", "Se", "Se", "W", "Se", "Se", "W", "Se"], "cell": [[6.612208, 0.0, 0.0], [-3.306104, 5.72634, 0.0], [0.0, 0.0, 17.330514]], "positions": [[-0.0, 1.909514, 7.0], [-0.0, 0.0, 8.665257], [-0.0, 1.909514, 10.330514], [-1.652416, 4.771583, 7.0], [-1.647469, 2.866394, 8.665257], [-1.652416, 4.771583, 10.330514], [3.306104, 1.90878, 7.003111], [-0.0, 5.719893, 8.665257], [3.306104, 1.90878, 10.327403], [1.652416, 4.771583, 7.0], [1.647469, 2.866394, 8.665257], [1.652416, 4.771583, 10.330514]]}}, "second": {"name": "WSi2N4", "formula": "WSi2N4", "structure_type": "seven planes, like MoSi₂N₄", "edges_against_the_facing_vacuum_eV": {"r2SCAN": {"valence": -5.199, "conduction": -2.913}, "HSE06": {"valence": -5.583, "conduction": -2.824}, "HSE06_with_spin_orbit_shift": {"valence": -5.598, "conduction": -2.868}}, "edges_in_this_cell's_zone": ["Γ", "K"], "gap_eV": 2.73, "least_direct_gap_eV": 2.76, "vacuum_rise_from_far_to_facing_side_eV": 0.0, "before_relaxing": {"symbols": ["N", "Si", "N", "W", "N", "Si", "N"], "cell": [[2.9484, 0.0, 0.0], [-1.4742, 2.553389, 0.0], [0.0, 0.0, 21.318539]], "positions": [[1.4742, 0.85113, 7.0], [0.0, 1.70226, 7.643982], [0.0, 1.70226, 9.463982], [0.0, 0.0, 10.659269], [0.0, 1.70226, 11.854557], [0.0, 1.70226, 13.674557], [1.4742, 0.85113, 14.318539]]}, "relaxed": {"symbols": ["N", "Si", "N", "W", "N", "Si", "N"], "cell": [[2.895136, 0.0, 0.0], [-1.447568, 2.507261, 0.0], [0.0, 0.0, 20.969224]], "positions": [[1.447568, 0.835754, 7.0], [0.0, 1.671507, 7.492922], [0.0, 1.671507, 9.227917], [0.0, -0.0, 10.484612], [0.0, 1.671507, 11.741307], [0.0, 1.671507, 13.476302], [1.447568, 0.835754, 13.969224]]}}, "alignment": "type I, with both carriers lowest in Mo₀.₂₅W₀.₇₅Se₂", "barriers_from_first_into_second_eV": {"electron": 0.614, "hole": 0.375}, "stack": {"principal_strains": [[0.0056, 0.0056], [-0.0055, -0.0055]], "spacing_A": 3.38, "rigid_binding_meV_per_A2": 19.29, "rise_of_second_sheet_by_the_dipole_eV": -0.137, "before_relaxing": {"symbols": ["Se", "Mo", "Se", "Se", "W", "Se", "Se", "W", "Se", "Se", "W", "Se", "Se", "Mo", "Se", "Se", "W", "Se", "Se", "W", "Se", "Se", "W", "Se", "Se", "Mo", "Se", "Se", "W", "Se", "Se", "W", "Se", "Se", "W", "Se", "N", "Si", "N", "W", "N", "Si", "N", "N", "Si", "N", "W", "N", "Si", "N", "N", "Si", "N", "W", "N", "Si", "N", "N", "Si", "N", "W", "N", "Si", "N", "N", "Si", "N", "W", "N", "Si", "N", "N", "Si", "N", "W", "N", "Si", "N", "N", "Si", "N", "W", "N", "Si", "N", "N", "Si", "N", "W", "N", "Si", "N", "N", "Si", "N", "W", "N", "Si", "N", "N", "Si", "N", "W", "N", "Si", "N", "N", "Si", "N", "W", "N", "Si", "N", "N", "Si", "N", "W", "N", "Si", "N", "N", "Si", "N", "W", "N", "Si", "N", "N", "Si", "N", "W", "N", "Si", "N", "N", "Si", "N", "W", "N", "Si", "N", "N", "Si", "N", "W", "N", "Si", "N"], "cell": [[11.516789, 0.0, 0.0], [5.758395, 9.973832, 0.0], [0.0, 0.0, 27.431738]], "positions": [[1.920203, 0.0, 7.0], [0.0, 0.0, 8.665257], [1.920203, 0.0, 10.330514], [4.798293, 1.661666, 7.0], [2.882439, 1.656691, 8.665257], [4.798293, 1.661666, 10.330514], [7.67786, 6.649221, 7.003111], [5.751911, 0.0, 8.665257], [7.67786, 6.649221, 10.327403], [10.556688, 8.312166, 7.0], [8.640834, 8.317141, 8.665257], [10.556688, 8.312166, 10.330514], [7.678598, 3.324611, 7.0], [5.758395, 3.324611, 8.665257], [7.678598, 3.324611, 10.330514], [10.556688, 4.986277, 7.0], [8.640834, 4.981302, 8.665257], [10.556688, 4.986277, 10.330514], [7.677859, 0.0, 7.003111], [11.510306, 3.324611, 8.665257], [7.677859, 0.0, 10.327403], [10.556688, 1.662945, 7.0], [8.640834, 1.66792, 8.665257], [10.556688, 1.662945, 10.330514], [13.436992, 6.649221, 7.0], [11.516789, 6.649221, 8.665257], [13.436992, 6.649221, 10.330514], [4.798293, 8.310887, 7.0], [14.399229, 8.305913, 8.665257], [4.798293, 8.310887, 10.330514], [1.919465, 3.324611, 7.003111], [5.751912, 6.649221, 8.665257], [1.919465, 3.324611, 10.327403], [4.798293, 4.987556, 7.0], [2.88244, 4.99253, 8.665257], [4.798293, 4.987556, 10.330514], [4.628796, 5.988069, 20.431738], [6.068395, 6.819222, 19.938816], [6.068395, 6.819222, 18.203821], [4.628796, 7.650374, 16.947126], [6.068395, 6.819222, 15.690431], [6.068395, 6.819222, 13.955436], [4.628796, 5.988069, 13.462514], [7.507994, 5.988069, 20.431738], [8.947592, 6.819222, 19.938816], [8.947592, 6.819222, 18.203821], [7.507993, 7.650374, 16.947126], [8.947592, 6.819222, 15.690431], [8.947592, 6.819222, 13.955436], [7.507994, 5.988069, 13.462514], [10.387191, 5.988069, 20.431738], [11.826789, 6.819222, 19.938816], [11.826789, 6.819222, 18.203821], [10.387191, 7.650374, 16.947126], [11.826789, 6.819222, 15.690431], [11.826789, 6.819222, 13.955436], [10.387191, 5.988069, 13.462514], [13.266388, 5.988069, 20.431738], [14.705986, 6.819222, 19.938816], [14.705986, 6.819222, 18.203821], [13.266388, 7.650374, 16.947126], [14.705986, 6.819222, 15.690431], [14.705986, 6.819222, 13.955436], [13.266388, 5.988069, 13.462514], [3.189198, 3.494611, 20.431738], [4.628796, 4.325764, 19.938816], [4.628796, 4.325764, 18.203821], [3.189198, 5.156916, 16.947126], [4.628796, 4.325764, 15.690431], [4.628796, 4.325764, 13.955436], [3.189198, 3.494611, 13.462514], [6.068395, 3.494611, 20.431738], [7.507993, 4.325764, 19.938816], [7.507993, 4.325764, 18.203821], [6.068395, 5.156916, 16.947126], [7.507993, 4.325764, 15.690431], [7.507993, 4.325764, 13.955436], [6.068395, 3.494611, 13.462514], [8.947592, 3.494611, 20.431738], [10.38719, 4.325764, 19.938816], [10.38719, 4.325764, 18.203821], [8.947592, 5.156916, 16.947126], [10.38719, 4.325764, 15.690431], [10.38719, 4.325764, 13.955436], [8.947592, 3.494611, 13.462514], [11.826789, 3.494611, 20.431738], [13.266387, 4.325764, 19.938816], [13.266387, 4.325764, 18.203821], [11.826789, 5.156916, 16.947126], [13.266387, 4.325764, 15.690431], [13.266387, 4.325764, 13.955436], [11.826789, 3.494611, 13.462514], [1.749599, 1.001153, 20.431738], [3.189197, 1.832306, 19.938816], [3.189197, 1.832306, 18.203821], [1.749599, 2.663458, 16.947126], [3.189197, 1.832306, 15.690431], [3.189197, 1.832306, 13.955436], [1.749599, 1.001153, 13.462514], [4.628796, 1.001153, 20.431738], [6.068394, 1.832306, 19.938816], [6.068394, 1.832306, 18.203821], [4.628796, 2.663458, 16.947126], [6.068394, 1.832306, 15.690431], [6.068394, 1.832306, 13.955436], [4.628796, 1.001153, 13.462514], [7.507993, 1.001153, 20.431738], [8.947591, 1.832306, 19.938816], [8.947591, 1.832306, 18.203821], [7.507993, 2.663458, 16.947126], [8.947591, 1.832306, 15.690431], [8.947591, 1.832306, 13.955436], [7.507993, 1.001153, 13.462514], [10.387191, 1.001153, 20.431738], [11.826789, 1.832306, 19.938816], [11.826789, 1.832306, 18.203821], [10.38719, 2.663458, 16.947126], [11.826789, 1.832306, 15.690431], [11.826789, 1.832306, 13.955436], [10.387191, 1.001153, 13.462514], [6.068395, 8.481527, 20.431738], [7.507993, 9.31268, 19.938816], [7.507993, 9.31268, 18.203821], [0.31, 0.17, 16.947126], [7.507993, 9.31268, 15.690431], [7.507993, 9.31268, 13.955436], [6.068395, 8.481527, 13.462514], [8.947592, 8.481527, 20.431738], [10.387191, 9.31268, 19.938816], [10.387191, 9.31268, 18.203821], [3.189197, 0.17, 16.947126], [10.387191, 9.31268, 15.690431], [10.387191, 9.31268, 13.955436], [8.947592, 8.481527, 13.462514], [11.82679, 8.481527, 20.431738], [13.266388, 9.31268, 19.938816], [13.266388, 9.31268, 18.203821], [6.068394, 0.17, 16.947126], [13.266388, 9.31268, 15.690431], [13.266388, 9.31268, 13.955436], [11.82679, 8.481527, 13.462514], [14.705987, 8.481527, 20.431738], [16.145585, 9.31268, 19.938816], [16.145585, 9.31268, 18.203821], [8.947592, 0.17, 16.947126], [16.145585, 9.31268, 15.690431], [16.145585, 9.31268, 13.955436], [14.705987, 8.481527, 13.462514]]}, "relaxed": {"symbols": ["Se", "Mo", "Se", "Se", "W", "Se", "Se", "W", "Se", "Se", "W", "Se", "Se", "Mo", "Se", "Se", "W", "Se", "Se", "W", "Se", "Se", "W", "Se", "Se", "Mo", "Se", "Se", "W", "Se", "Se", "W", "Se", "Se", "W", "Se", "N", "Si", "N", "W", "N", "Si", "N", "N", "Si", "N", "W", "N", "Si", "N", "N", "Si", "N", "W", "N", "Si", "N", "N", "Si", "N", "W", "N", "Si", "N", "N", "Si", "N", "W", "N", "Si", "N", "N", "Si", "N", "W", "N", "Si", "N", "N", "Si", "N", "W", "N", "Si", "N", "N", "Si", "N", "W", "N", "Si", "N", "N", "Si", "N", "W", "N", "Si", "N", "N", "Si", "N", "W", "N", "Si", "N", "N", "Si", "N", "W", "N", "Si", "N", "N", "Si", "N", "W", "N", "Si", "N", "N", "Si", "N", "W", "N", "Si", "N", "N", "Si", "N", "W", "N", "Si", "N", "N", "Si", "N", "W", "N", "Si", "N", "N", "Si", "N", "W", "N", "Si", "N"], "cell": [[11.516789, 0.0, 0.0], [5.758395, 9.973832, 0.0], [0.0, 0.0, 27.674782]], "positions": [[1.920278, 0.000397, 7.000217], [-0.000226, -0.000188, 8.660153], [1.921422, -0.003486, 10.318269], [4.797676, 1.660978, 7.0], [2.882478, 1.656231, 8.659405], [4.799501, 1.664697, 10.31674], [7.677248, 6.648757, 7.003416], [5.751115, -0.000142, 8.659255], [7.679216, 6.652489, 10.313227], [10.556695, 8.312495, 7.000268], [8.640924, 8.317414, 8.656594], [10.553613, 8.312753, 10.319282], [7.67926, 3.32454, 7.000248], [5.758331, 3.324677, 8.657568], [7.676316, 3.32463, 10.319051], [10.556065, 4.986279, 7.000222], [8.64089, 4.980637, 8.659244], [10.557124, 4.982268, 10.318484], [7.677343, 0.000508, 7.003671], [11.509785, 3.324678, 8.656682], [7.678555, -0.003317, 10.314552], [10.556011, 1.662938, 7.000019], [8.640846, 1.668483, 8.659408], [10.557861, 1.666816, 10.317041], [13.437008, 6.64883, 7.000024], [11.516504, 6.649273, 8.660365], [13.438895, 6.652644, 10.316934], [16.315162, 8.310411, 7.000277], [14.399331, 8.305755, 8.656603], [16.312037, 8.310318, 10.319273], [13.436614, 3.324486, 7.003803], [5.751086, 6.649242, 8.659397], [13.433667, 3.324616, 10.315402], [4.797735, 4.988259, 7.000196], [2.882532, 4.992868, 8.659249], [4.798845, 4.984488, 10.318114], [4.629621, 5.988268, 20.674768], [6.069378, 6.819469, 20.176942], [6.068345, 6.818935, 18.444602], [4.628127, 7.650098, 17.184794], [6.067961, 6.819508, 15.925244], [6.068595, 6.81956, 14.193558], [4.628453, 5.990378, 13.698314], [7.508822, 5.98827, 20.674673], [8.948577, 6.81946, 20.176918], [8.947511, 6.818927, 18.444572], [7.507335, 7.650281, 17.184654], [8.946949, 6.819529, 15.925041], [8.946776, 6.819493, 14.193046], [7.507271, 5.986174, 13.701081], [10.388017, 5.988269, 20.674766], [11.827771, 6.819472, 20.176942], [11.826757, 6.818949, 18.444606], [10.386527, 7.650106, 17.184799], [11.826336, 6.8195, 15.925264], [11.826979, 6.819551, 14.193585], [10.386849, 5.990409, 13.698284], [13.267216, 5.98827, 20.674691], [14.706972, 6.819459, 20.176917], [14.705904, 6.818926, 18.444569], [13.265732, 7.650272, 17.184646], [14.705347, 6.81954, 15.924989], [14.705154, 6.819519, 14.192933], [13.265629, 5.986142, 13.701216], [3.190024, 3.494816, 20.674682], [4.629772, 4.326034, 20.176905], [4.628727, 4.325566, 18.444507], [3.188544, 5.156689, 17.184453], [4.628543, 4.326003, 15.924304], [4.629027, 4.326715, 14.191622], [3.190583, 3.494657, 13.696177], [6.069222, 3.494814, 20.674532], [7.508987, 4.326033, 20.176904], [7.507951, 4.325534, 18.444536], [6.067802, 5.156688, 17.184526], [7.507539, 4.324859, 15.924732], [7.507955, 4.324259, 14.192447], [6.067604, 3.494364, 13.694294], [8.948418, 3.494816, 20.674676], [10.388165, 4.326035, 20.176907], [10.38712, 4.32557, 18.44451], [8.946936, 5.156676, 17.184451], [10.38695, 4.326004, 15.924271], [10.387463, 4.326733, 14.191549], [8.949001, 3.494668, 13.696262], [11.827614, 3.494816, 20.674552], [13.26738, 4.32603, 20.176905], [13.266345, 4.325535, 18.444543], [11.82619, 5.156692, 17.184532], [13.265943, 4.32485, 15.92477], [13.266361, 4.324244, 14.192516], [11.82605, 3.494365, 13.694306], [1.750424, 1.001356, 20.674782], [3.190178, 1.832555, 20.176941], [3.189148, 1.83202, 18.4446], [1.748932, 2.663183, 17.184806], [3.188756, 1.832592, 15.925235], [3.18938, 1.83263, 14.193551], [1.749234, 1.003477, 13.69829], [4.629625, 1.001354, 20.674686], [6.069382, 1.832547, 20.176915], [6.068312, 1.832013, 18.444569], [4.628138, 2.663362, 17.18465], [6.067764, 1.832616, 15.925023], [6.067594, 1.832583, 14.19302], [4.628074, 0.999246, 13.701225], [7.508818, 1.001355, 20.67477], [8.948572, 1.832554, 20.176941], [8.947544, 1.832021, 18.444601], [7.507331, 2.663187, 17.184795], [8.947148, 1.832586, 15.925215], [8.947796, 1.832602, 14.193522], [7.507645, 1.003442, 13.698191], [10.388018, 1.001353, 20.67469], [11.827775, 1.832545, 20.176918], [11.826705, 1.832013, 18.444573], [10.386527, 2.663368, 17.184643], [11.826147, 1.832625, 15.925033], [11.825961, 1.832589, 14.193024], [10.386476, 0.999223, 13.701209], [6.069221, 8.481732, 20.67469], [7.508968, 9.312951, 20.176909], [7.507926, 9.312483, 18.44451], [0.309343, 0.169766, 17.184456], [7.507746, 9.312928, 15.924306], [7.508241, 9.313652, 14.191619], [6.069808, 8.481584, 13.696237], [8.948418, 8.481732, 20.674557], [10.388184, 9.312947, 20.176906], [10.38715, 9.312447, 18.444538], [3.188606, 0.169772, 17.184519], [10.386736, 9.311769, 15.924715], [10.387161, 9.311141, 14.192399], [8.946791, 8.481262, 13.694359], [11.827615, 8.481733, 20.674686], [13.267361, 9.312952, 20.176907], [13.266318, 9.312483, 18.44451], [6.067728, 0.169768, 17.184456], [13.266138, 9.312929, 15.924333], [13.266634, 9.313643, 14.191687], [11.828229, 8.48156, 13.696232], [14.706812, 8.481731, 20.674554], [16.146579, 9.312948, 20.176908], [16.145545, 9.312449, 18.444542], [8.947003, 0.16978, 17.184529], [16.145133, 9.311762, 15.924755], [16.14556, 9.311152, 14.192482], [14.705189, 8.481326, 13.694336]]}}, "notes_on_the_results": {"warnings": ["One barrier is too near zero for this method to settle the type of alignment."]}, "run_times": ["r²SCAN+rVV10 relaxation of a free sheet in VASP, on 5×5 k-points (12 atoms): 1,247 s on 16 vCPUs (Intel Xeon).", "r²SCAN and HSE06 bands of a free sheet in VASP, on 6×6 k-points (12 atoms): 261 s on 60 vCPUs (Intel Xeon).", "r²SCAN bands of a free sheet with spin–orbit coupling in VASP, on 6×6 k-points (12 atoms): 199 s on 60 vCPUs (Intel Xeon).", "r²SCAN+rVV10 relaxation of a free sheet in VASP, on 11×11 k-points (7 atoms): 219 s on 16 vCPUs (AMD EPYC).", "r²SCAN and HSE06 bands of a free sheet in VASP, on 18×18 k-points (7 atoms): 476 s on 16 vCPUs (Intel Xeon).", "r²SCAN bands of a free sheet with spin–orbit coupling in VASP, on 36×36 k-points (7 atoms): 925 s on 16 vCPUs (AMD EPYC).", "r²SCAN+rVV10 search for the stack's spacing in VASP, on 2×2 k-points (148 atoms): 1,258 s on 60 vCPUs (Intel Xeon).", "r²SCAN+rVV10 relaxation of the stack in VASP, on 2×2 k-points (148 atoms): 1,372 s on 60 vCPUs (Intel Xeon).", "r²SCAN+rVV10 energy and dipole of the stack in VASP, on 2×2 k-points (148 atoms): 1,155 s on 60 vCPUs (AMD EPYC).", "r²SCAN+rVV10 energy and dipole of the stack's lower sheet in VASP, on 2×2 k-points (36 atoms): 209 s on 60 vCPUs (Intel Xeon).", "r²SCAN+rVV10 energy and dipole of the stack's upper sheet in VASP, on 2×2 k-points (112 atoms): 829 s on 60 vCPUs (AMD EPYC)."]}